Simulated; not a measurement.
{"formula": "NH4PO2N2H4", "space_group": "P2_1/c", "property": "spin–orbit splittings at the band edges", "method": {"name": "r²SCAN with spin–orbit coupling", "program": "dft", "known_error": "In our tests on 11 semiconductors with no atom heavier than tellurium, r²SCAN's split-off energies were typically 5% under the measured ones (in Carrier and Wei, arXiv:cond-mat/0403409), while its gaps are usually too narrow, and its spin splittings have had only one test against measurement (Sakano et al., arXiv:1205.3005)."}, "notes": ["The bands, and so the gap, were made self-consistent with spin–orbit coupling, with no atom moved.", "The crystal has an inversion, which with time reversal keeps every level twofold, so no band's spins are split.", "The remaining notes are on the crystal's structure and ground state.", "In a crystal of molecules, the gap in r²SCAN+rVV10 was typically 35 to 45% narrower than by G₀W₀ in our tests."], "values": {"r²SCAN_gap_without_the_coupling_eV": 5.22, "r²SCAN_gap_with_the_coupling_eV": 5.22, "valence_top_at": "Γ", "conduction_bottom_at": "Γ", "valence_spin_splitting_meV": 0, "valence_spin_splitting_coefficient_α_eV_Å": 0, "conduction_spin_splitting_meV": 0, "conduction_spin_splitting_coefficient_α_eV_Å": 0}, "structure": {"cell": {"a": 6.895, "b": 8.223, "c": 8.935, "beta": 112.26}, "sites": [["P", "4e", 0.2043, 0.1621, 0.4272], ["O", "4e", 0.0283, 0.7037, 0.1319], ["O", "4e", 0.3444, 0.1937, 0.9379], ["N", "4e", 0.2304, 0.0299, 0.2958], ["N", "4e", 0.2396, 0.6307, 0.4597], ["N", "4e", 0.2947, 0.0724, 0.6085], ["H", "4e", 0.1274, 0.5641, 0.7601], ["H", "4e", 0.1579, 0.6789, 0.5254], ["H", "4e", 0.1614, 0.6607, 0.3388], ["H", "4e", 0.2096, 0.5276, 0.1144], ["H", "4e", 0.2527, 0.5054, 0.469], ["H", "4e", 0.3088, 0.1472, 0.7033], ["H", "4e", 0.381, -0.0085, 0.3222], ["H", "4e", 0.3927, 0.6751, 0.5002]], "relaxed_in": "r²SCAN+rVV10", "starting_structure": "a calculated one from the Materials Project"}, "ground_state": {"method": "r²SCAN+rVV10", "program": "dft", "energy_above_hull_meV_per_atom": 0, "magnetic_order": "none"}, "notes_on_the_results": {"notes": ["Without the coupling, neither edge is a threefold level that lies clear of the other bands, so no split-off energy is given."]}, "run_times": {"this_property": ["r²SCAN single point, 2 runs (56 atoms): 7 s (24 k-points) and 12 s (90 k-points) on 16 vCPUs (AMD EPYC).", "r²SCAN single point with band energies, 2 runs (56 atoms, 24 k-points): 9 s (bands at 13 k-points) and 18 s (bands at 75 k-points) on 16 vCPUs (AMD EPYC).", "r²SCAN+SOC single point with band energies (56 atoms, 24 k-points, with a search for the band edges over many further k-points): 22 s on 16 vCPUs (AMD EPYC).", "Together these used 18 vCPU-minutes."]}}